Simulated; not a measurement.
{"formula": "La2MgFeO6", "space_group": "C2/m", "property": "refractive index and optical absorption", "method": {"name": "r²SCAN+U by independent particles, moved to HSE06's gap, without excitons, local fields, phonons or spin–orbit coupling", "program": "dft", "known_error": "We have no test on magnets, and in our tests on 54 other crystals with direct gaps over 1.2 eV, it missed the refractive index measured below the gap by 3% on average."}, "notes": ["The onsets share the error of HSE06's gap. In our tests on 44 magnetic insulators of 3d metals, HSE06 missed the measured gap, mostly an edge of absorption, by 0.7 eV on average, and was usually too wide.", "The remaining notes are on the crystal's structure and ground state.", "In our tests on oxides, the gap in r²SCAN with a U missed measured ones by 0.5 eV on average, and was about as often too wide as too narrow.", "r²SCAN+U can choose the wrong magnetic order, or give one to a crystal that really has none."], "caution": "Some of these results are doubtful; see the notes after them.", "values": {"refractive_index_at_long_wavelengths": 2.28, "electronic_permittivity": 5.21, "refractive_index_at_589_nm": 2.46, "refractive_index_at_589_nm_by_polarisation": {"at 54° from a": 2.21, "at 13° from b": 2.53, "at 25° from c": 2.64}, "birefringence_at_long_wavelengths": 0.311, "birefringence_at_589_nm": 0.424, "abbe_number": null, "onset_of_direct_absorption_at_1_per_μm_eV": 2.33, "onset_above_band_gap_eV": 0.02, "onset_of_direct_absorption_at_10_per_μm_eV": 3.01, "direct_absorption_at_589_nm_per_μm": 0, "efficiency_of_an_ideal_solar_cell_0.5_μm_thick_by_direct_absorption_percent": 11.6}, "structure": {"cell": {"a": 9.618, "b": 5.406, "c": 5.503, "beta": 123.24}, "sites": [["La", "4i", 0.2472, 0, 0.7437], ["Mg", "2a", 0, 0, 0], ["Fe", "2d", 0, 0.5, 0.5], ["O", "4i", 0.2471, 0, 0.1685], ["O", "8j", 0.0422, 0.2588, 0.3063]], "relaxed_in": "r²SCAN+U (U = 2.5 eV on Fe)", "starting_structure": "a calculated one from the Materials Project"}, "ground_state": {"method": "r²SCAN+U", "program": "dft", "energy_above_hull_meV_per_atom": 15, "magnetic_order": "antiferromagnetic"}, "notes_on_the_results": {"notes": ["Every transition is moved up by 1.21 eV, which makes the least direct gap 2.33 eV, as in HSE06. The band gap in HSE06 is 2.31 eV, and without phonons nothing is absorbed between the two.", "The transition across r²SCAN+U's least direct gap is weak: its Kane energy 2|p|²/m is 0.03 eV, as a mean over polarisations. No transition at that point up to 3.0 eV higher has a mean Kane energy of 1 eV.", "The polarisations' onsets lie close together: their spread, from where one reaches 1 per μm to where all do, is 0.07 eV.", "Up to 9 eV, the mean ε₂, smoothed by 0.1 eV, has peaks of 0.78 at 2.4 eV, 3.8 at 3.2 eV, 4.6 at 5.6 eV and 4.2 at 7.6 eV.", "The mean index rises by 0.0183 from 656 to 486 nm, for an Abbe number of 80.3, which doesn't count, since the crystal absorbs at or near those wavelengths.", "Sunlight (AM1.5G) offers 8.8 mA/cm² above the band gap of 2.31 eV, of which a film 500 nm thick on a mirror, with no reflection at its front, absorbs 6.3. With only the radiative loss of a perfect absorber with that gap, a film's efficiency would be 11.6%. That is as uncertain as the absorption near the edge.", "The shift exceeds the gap that it corrects, so the strength of the absorption near the edge is uncertain. Where that absorption is strong, the index is uncertain too, even at long wavelengths. In a magnet one shift for all transitions is crude, and those within an ion's own shell, which colour many such crystals, are missing. r²SCAN+U misplaces the f levels of La, so the transitions from or to them are unreliable.", "The remaining notes are on the crystal's structure and ground state.", "The crystal's relaxation began in space group P-1 with 10 atoms in the primitive cell, and ended within 0.03 Å of the higher symmetry of space group C2/m.", "In rougher runs, whose k-points may differ, another magnetic order lies only 1.8 meV per Fe above the one that is given, and has a gap in r²SCAN+U that is about 0.3 eV narrower."]}, "run_times": {"this_property": ["HSE06 single point with band energies (20 atoms, 32 k-points, bands at 6 k-points, spin-polarised): 42 s on 16 vCPUs (AMD EPYC).", "r²SCAN+U single point with independent-particle optics (20 atoms, 196 k-points, 197 bands, k·p interpolation between the k-points, spin-polarised): 2.2 min on 16 vCPUs (AMD EPYC).", "r²SCAN+U single point with independent-particle optics (20 atoms, 196 k-points, 1 k-point for the optics, 84 empty bands, spin-polarised): 86 s on 16 vCPUs (AMD EPYC).", "Together these used 69 vCPU-minutes."]}}